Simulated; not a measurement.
{"formula": "Tl4Ba3O9", "space_group": "R3", "property": "effective masses", "method": {"name": "r²SCAN without spin–orbit coupling or phonons, as the bare bands' conductivity masses, averaged over each edge's carriers at 300 K", "program": "The DFT code and BoltzTraP2 26.3.1"}, "notes": ["A carrier's mass is the harmonic mean over directions.", "The distance to the next band is the least at one k-point, among the states within 0.1 eV of the edge.", "Coordinates of k are in the reciprocal axes of the conventional cell."], "caution": "Some of these results are doubtful; see the notes after them.", "values": {"electron_mass_mₑ": 0.3, "electron_masses_by_direction_mₑ": {"in the ab plane": 0.32, "along c": 0.27}, "electron_density_of_states_mass_mₑ": 0.29, "effective_density_of_conduction_states_at_300_K_per_cm3": 4e+18, "conduction_bottom_at": "Γ", "distance_to_the_next_conduction_band_eV": 2.24, "hole_mass_mₑ": 1.8, "hole_masses_by_direction_mₑ": {"in the ab plane": 1.6, "along c": 3.0}, "hole_density_of_states_mass_mₑ": 7.4, "effective_density_of_valence_states_at_300_K_per_cm3": 5e+20, "valence_top_at": "zone-boundary point k = (0, 0.5, 1)", "distance_to_the_next_valence_band_eV": 0.0}, "structure": {"cell": {"a": 6.081, "c": 25.462}, "sites": [["Tl", "3a", 0, 0, 0], ["Tl", "3a", 0, 0, 0.1227], ["Tl", "3a", 0, 0, 0.4409], ["Tl", "3a", 0, 0, 0.5644], ["Ba", "3a", 0, 0, 0.2723], ["Ba", "3a", 0, 0, 0.698], ["Ba", "3a", 0, 0, 0.8637], ["O", "9b", 0.0168, 0.5819, 0.7268], ["O", "9b", 0.0977, 0.3361, 0.6148], ["O", "9b", 0.1104, 0.7665, 0.1735]], "relaxed_in": "r²SCAN", "starting_structure": "a calculated one from the Alexandria database"}, "ground_state": {"method": "r²SCAN", "program": "dft", "energy_above_hull_meV_per_atom": 57, "magnetic_order": "none"}, "notes_on_the_results": {"notes": ["The gap of these bands, 0.41 eV, is well under HSE06's with spin–orbit coupling, 0.93, so a light band's mass is probably too light.", "The remaining notes are on the crystal's structure and ground state.", "In r²SCAN, a gap as narrow as this crystal's is often half the real one, or less."], "on_the_method": {"known_error": "These bands' gap is far from HSE06's, which our tests don't cover, and a light band's mass can then be off by a factor of two or more."}}, "run_times": {"this_property": ["r²SCAN single point with band energies, 6 runs (16 atoms, 81 k-points): from 13 s (bands at 35 k-points) to 67 s (bands at 320 k-points) on 16 vCPUs (Intel Xeon), summing to 3.8 min.", "BoltzTraP2, band interpolation and Boltzmann transport (16 atoms, 5 bands, 614 irreducible k-points): 20 s on 4 vCPUs (AMD EPYC).", "Together these used 62 vCPU-minutes."]}}